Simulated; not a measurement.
{"formula": "IrAs2", "space_group": "P2_1/c", "property": "spin–orbit splittings at the band edges", "method": {"name": "r²SCAN with spin–orbit coupling", "program": "dft", "known_error": "In our tests on 11 semiconductors with no atom heavier than tellurium, r²SCAN's split-off energies were typically 5% under the measured ones (in Carrier and Wei, arXiv:cond-mat/0403409), while its gaps are usually too narrow, and its spin splittings have had only one test against measurement (Sakano et al., arXiv:1205.3005)."}, "notes": ["The bands, and so the gap, were made self-consistent with spin–orbit coupling, with no atom moved.", "The crystal has an inversion, which with time reversal keeps every level twofold, so no band's spins are split.", "Coordinates of k are in the reciprocal axes of the conventional cell."], "values": {"r²SCAN_gap_without_the_coupling_eV": 0.91, "r²SCAN_gap_with_the_coupling_eV": 0.87, "valence_top_at": "zone-boundary point k = (0.5, 0, 0)", "conduction_bottom_at": "Γ", "valence_spin_splitting_meV": 0, "valence_spin_splitting_coefficient_α_eV_Å": 0, "conduction_spin_splitting_meV": 0, "conduction_spin_splitting_coefficient_α_eV_Å": 0}, "measured": ["Measured: optical gap 1.0 eV (300 K, direct, approximate).", "Measured: optical gap 1.0 eV (arsenopyrite type, powder, 298 K, approximate value, diffuse reflectance)."], "structure": {"cell": {"a": 6.09, "b": 6.097, "c": 6.189, "beta": 112.89}, "sites": [["Ir", "4e", 0.2275, 0.0004, 0.2085], ["As", "4e", 0.1616, 0.1291, 0.8161], ["As", "4e", 0.3456, 0.6256, 0.1265]], "relaxed_in": "r²SCAN", "starting_structure": "a measured one from the Crystallography Open Database"}, "ground_state": {"method": "r²SCAN", "program": "dft", "energy_above_hull_meV_per_atom": 0, "magnetic_order": "none"}, "notes_on_the_results": {"notes": ["Without the coupling, neither edge is a threefold level that lies clear of the other bands, so no split-off energy is given.", "The remaining notes are on the crystal's structure and ground state.", "At its size, the gap in r²SCAN is typically 20 to 40% too narrow, by our tests, and can be under half the real one."]}, "run_times": {"this_property": ["r²SCAN+SOC single point with band energies (12 atoms, 72 k-points, with a search for the band edges over many further k-points): 20 s on 16 vCPUs (Intel Xeon)."]}}